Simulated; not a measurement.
{"series": "Adatoms on Ta(110) with Mg in a quarter of its top layer", "what_changes": "the adatom", "about": "These values are gathered from the members' own records, and the series may have further members that aren't given here. A pair of members is compared in the methods that have both. The methods disagree on it if two put it in opposite orders, each by more than any stated margin, and it's otherwise too close to tell if one is within that margin. Signs are counted likewise. A percentage is null where the mean size is within the margin. Agreement between methods doesn't show that they're right.", "quantities": [{"quantity": "barrier for hopping, in the easiest direction, in eV", "methods_and_checks": ["Plane-wave PAW in the DFT code. Sites and paths were searched on a learned potential that was corrected to each member's first method, and were converged in every semilocal one, while any hybrid's values are single points. A barrier for hopping is the highest saddle on the lowest route that was found from the adatom's lowest site to a copy of it, less that site's energy. On flat faces, mostly of metals, r²SCAN+rVV10's barriers have a median error of 26% against 87 measurements, which misses our mark of 20%. No strained, capped, alloyed or partly covered metal was among them."], "members": [{"member": "Co", "note": "Its own record lists a doubt.", "r²SCAN+rVV10": 1.166, "PBEsol": 1.637, "RPBE": 1.42}, {"member": "Cu", "r²SCAN+rVV10": 0.778, "PBEsol": 0.802, "RPBE": 0.681}, {"member": "Mo", "note": "Its own record lists a doubt, and the adatom is only metastable on the surface. A rearranged structure has an adsorption energy of -6.70 eV in r²SCAN+rVV10.", "r²SCAN+rVV10": 1.529, "PBEsol": 1.702, "RPBE": 1.654}, {"member": "Ru", "note": "Its own record lists a doubt, and the adatom is only metastable on the surface. A rearranged structure has an adsorption energy of -8.39 eV in r²SCAN+rVV10.", "RPBE": 1.832}, {"member": "W", "note": "Its own record lists a doubt, and the adatom is only metastable on the surface. A rearranged structure has an adsorption energy of -8.68 eV in r²SCAN+rVV10.", "r²SCAN+rVV10": 1.952, "PBEsol": 1.841}], "agreement": {"margin": 0.02, "all methods": {"on_each_member's_sign": {"agree": 4, "disagree": 0}, "on_each_pair's_order": {"agree": 6, "disagree": 0}}, "PBEsol against r²SCAN+rVV10": {"on_each_member's_sign": {"agree": 4, "disagree": 0}, "on_each_pair's_order": {"agree": 6, "disagree": 0}, "mean_difference": 0.139, "mean_absolute_difference_as_percent_of_the_mean_size": 14.4, "mean_absolute_difference_in_changes_between_members_as_percent_of_their_mean_size": 48.8}, "RPBE against r²SCAN+rVV10": {"on_each_member's_sign": {"agree": 3, "disagree": 0}, "on_each_pair's_order": {"agree": 3, "disagree": 0}, "mean_difference": 0.094, "mean_absolute_difference_as_percent_of_the_mean_size": 13.7, "mean_absolute_difference_in_changes_between_members_as_percent_of_their_mean_size": 46.7}}}, {"quantity": "barrier for exchange with a surface atom, in eV", "methods_and_checks": ["Plane-wave PAW in the DFT code. Sites and paths were searched on a learned potential that was corrected to each member's first method, and were converged in every semilocal one, while any hybrid's values are single points. In an exchange the adatom takes a surface atom's place, and that atom becomes the adatom. On flat faces, mostly of metals, r²SCAN+rVV10's barriers have a median error of 26% against 87 measurements, which misses our mark of 20%. No strained, capped, alloyed or partly covered metal was among them."], "members": [{"member": "Co", "note": "Its own record lists a doubt.", "r²SCAN+rVV10": 1.089, "PBEsol": 0.981, "RPBE": 1.097}, {"member": "Cu", "r²SCAN+rVV10": 1.005, "PBEsol": 1.027, "RPBE": 1.003}, {"member": "Mo", "note": "Its own record lists a doubt, and the adatom is only metastable on the surface. A rearranged structure has an adsorption energy of -6.70 eV in r²SCAN+rVV10.", "r²SCAN+rVV10": 0.802, "PBEsol": 0.835, "RPBE": 0.771}, {"member": "Ru", "note": "Its own record lists a doubt, and the adatom is only metastable on the surface. A rearranged structure has an adsorption energy of -8.39 eV in r²SCAN+rVV10.", "PBEsol": 0.982, "RPBE": 0.963}, {"member": "W", "note": "Its own record lists a doubt, and the adatom is only metastable on the surface. A rearranged structure has an adsorption energy of -8.68 eV in r²SCAN+rVV10.", "PBEsol": 0.894, "RPBE": 0.844}], "agreement": {"margin": 0.02, "all methods": {"on_each_member's_sign": {"agree": 5, "disagree": 0}, "on_each_pair's_order": {"agree": 8, "disagree": 1, "too_close_to_tell": 1}}, "RPBE against PBEsol": {"on_each_member's_sign": {"agree": 5, "disagree": 0}, "on_each_pair's_order": {"agree": 8, "disagree": 1, "too_close_to_tell": 1}, "mean_difference": -0.0082, "mean_absolute_difference_as_percent_of_the_mean_size": 5.8, "mean_absolute_difference_in_changes_between_members_as_percent_of_their_mean_size": 82.8}, "r²SCAN+rVV10 against PBEsol": {"on_each_member's_sign": {"agree": 3, "disagree": 0}, "on_each_pair's_order": {"agree": 2, "disagree": 1}, "mean_difference": 0.0177, "mean_absolute_difference_as_percent_of_the_mean_size": 5.7, "mean_absolute_difference_in_changes_between_members_as_percent_of_their_mean_size": 73.4}}}, {"quantity": "adsorption energy, in eV", "methods_and_checks": ["Plane-wave PAW in the DFT code. Sites and paths were searched on a learned potential that was corrected to each member's first method, and were converged in every semilocal one, while any hybrid's values are single points. An adsorption energy is from the clean slab and the free atom, and is negative where the atom binds. Against 26 measured adsorption energies of metal atoms, nearly all on metals, r²SCAN+rVV10's median error is 26% (0.53 eV; always guessing the measured median gives 15%), and it binds too strongly in 21. That misses our mark of 10%."], "members": [{"member": "Co", "note": "Its own record lists a doubt.", "r²SCAN+rVV10": -4.595, "PBEsol": -5.681, "RPBE": -4.441}, {"member": "Cu", "r²SCAN+rVV10": -4.059, "PBEsol": -4.013, "RPBE": -3.259}, {"member": "Mo", "note": "Its own record lists a doubt, and the adatom is only metastable on the surface. A rearranged structure has an adsorption energy of -6.70 eV in r²SCAN+rVV10.", "r²SCAN+rVV10": -4.633, "PBEsol": -5.719, "RPBE": -4.543}, {"member": "Ru", "note": "Its own record lists a doubt, and the adatom is only metastable on the surface. A rearranged structure has an adsorption energy of -8.39 eV in r²SCAN+rVV10.", "r²SCAN+rVV10": -6.945, "PBEsol": -7.817, "RPBE": -6.462}, {"member": "W", "note": "Its own record lists a doubt, and the adatom is only metastable on the surface. A rearranged structure has an adsorption energy of -8.68 eV in r²SCAN+rVV10.", "r²SCAN+rVV10": -6.255, "PBEsol": -7.121, "RPBE": -5.916}], "agreement": {"margin": 0.02, "all methods": {"on_each_member's_sign": {"agree": 5, "disagree": 0}, "on_each_pair's_order": {"agree": 10, "disagree": 0}}, "PBEsol against r²SCAN+rVV10": {"on_each_member's_sign": {"agree": 5, "disagree": 0}, "on_each_pair's_order": {"agree": 10, "disagree": 0}, "mean_difference": -0.773, "mean_absolute_difference_as_percent_of_the_mean_size": 14.9, "mean_absolute_difference_in_changes_between_members_as_percent_of_their_mean_size": 33.4}, "RPBE against r²SCAN+rVV10": {"on_each_member's_sign": {"agree": 5, "disagree": 0}, "on_each_pair's_order": {"agree": 10, "disagree": 0}, "mean_difference": 0.373, "mean_absolute_difference_as_percent_of_the_mean_size": 7.0, "mean_absolute_difference_in_changes_between_members_as_percent_of_their_mean_size": 23.5}}}]}